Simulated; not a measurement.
{"formula": "Ba4AgAuI2", "space_group": "P2/m", "property": "plasma frequency and Fermi velocity", "method": {"name": "r²SCAN+rVV10", "program": "The DFT code and BoltzTraP2 26.3.1", "known_error": "In our tests on 28 metals, its plasma frequencies missed the measured ones by 13% in the median and were mostly too high, most of all in the magnets Fe and FeSn, at 1.7 and 2.6 times the measured."}, "notes": ["BoltzTraP2 interpolated the bands from 10234 irreducible k-points. The sums over the Fermi surface are at 300 K, without spin–orbit coupling. The plasma frequency is Drude's, unscreened. All electrons are taken to have one mean free path λ, which isn't calculated. Correlations that make electrons heavier are left out.", "The remaining notes are on the crystal's structure and ground state.", "r²SCAN+rVV10 puts Cu's and Ag's filled d levels too high, so such a compound's gap is typically 0.6 to 1.1 eV too narrow, and can close."], "caution": "Some of these results are doubtful; see the notes after them.", "structure": {"cell": {"a": 8.081, "b": 4.662, "c": 9.189, "beta": 107.01}, "sites": [["Ba", "2m", 0.2675, 0, 0.7891], ["Ba", "2n", 0.2429, 0.5, 0.2142], ["Ag", "1a", 0, 0, 0], ["Au", "1e", 0.5, 0.5, 0], ["I", "1f", 0, 0.5, 0.5], ["I", "1g", 0.5, 0, 0.5]], "relaxed_in": "r²SCAN+rVV10", "starting_structure": "a calculated one from the Alexandria database"}, "values": {"plasma_frequency_eV": 1.07, "rms_fermi_velocity_1e5_m_per_s": 3.22, "resistivity_times_mean_free_path_1e-16_ohm_m2": 145, "lowest_plasma_frequency_eV": 0.51, "highest_plasma_frequency_eV": 1.27, "resistivity_times_mean_free_path_along_best_axis_1e-16_ohm_m2": 105, "resistivity_times_mean_free_path_along_worst_axis_1e-16_ohm_m2": 549}, "ground_state": {"method": "r²SCAN+rVV10", "program": "dft", "energy_above_hull_meV_per_atom": 10, "magnetic_order": "none"}, "notes_on_the_results": {"notes": ["The plasma frequency is 1.27 eV along a, 1.25 along b and 0.51 normal to the ab plane, with a root mean square of 1.07. On their own k-mesh, these sums have 0.17 states per eV and atom at the Fermi level.", "The resistivity times λ is 105 × 10⁻¹⁶ Ω m² along a, 107 along b and 549 normal to the ab plane, with a harmonic mean of 145.", "In this method it has few carriers, whose number rests on a slight overlap of the bands, so these figures are only rough."]}, "run_times": {"this_property": ["r²SCAN+rVV10 single point with band energies, 16 runs (8 atoms, 140 k-points): from 7 s (bands at 72 k-points) to 99 s (bands at 2,047 k-points) on 16 vCPUs, summing to 12 min.", "BoltzTraP2, band interpolation and Boltzmann transport, 4 runs (8 atoms, 4 bands): from 2 s (72 irreducible k-points) to 7 s (1,276 irreducible k-points) on 4 vCPUs (Intel Xeon), summing to 13 s.", "BoltzTraP2, band interpolation and Boltzmann transport, 2 runs (8 atoms, 4 bands): 22 s (3,564 irreducible k-points) and 4.9 min (10,234 irreducible k-points) on 32 vCPUs.", "Together these used 6.0 vCPU-hours."]}}